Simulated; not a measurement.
{"formula": "Cu4Au3", "space_group": "I4/mmm", "property": "orbital make-up of the electronic states", "method": {"name": "r²SCAN, with Löwdin's projections of the states", "program": "our DFT code", "known_error": "In our tests on 61 crystals, our DFT code and VASP agreed within 0.05 eV on a centre and 1 point on a share nine times in ten, but another choice of orbitals often changes a share by 10 to 60% of itself, and typically moves a centre by 0.1 eV, or by 0.3 for an early metal's d and 0.7 for a metal's p."}, "notes": ["Our DFT code projects the states on free atoms' orbitals, made orthogonal by Löwdin's method, and our own script averages over energy, so counts and shares are approximate.", "A shell's centre is the mean energy of the middle 80% of its filled states, over all its element's atoms, and its marks are the means around their 10% and 90% points. Its count includes its share of the bonds, so a formally empty shell has one too.", "Energies are from the Fermi level, and states are counted down to −12 eV. A shell may have gaps between its marks, so its centre is a mean and needn't be a level. Weight in a distant band can pull a mark far out, and the centre too.", "Densities of states are of both spins, and are converged to about 5%, except beside narrow peaks and in dips. Those at the Fermi level are averaged over about 0.1 eV, so beside a steep edge they take in its tail.", "These states are calculated without spin–orbit coupling, which would split Au 5d."], "caution": "Some of these results are doubtful; see the notes after them.", "structure": {"cell": {"a": 3.052, "c": 21.214}, "sites": [["Cu", "4e", 0, 0, 0.1315], ["Cu", "4e", 0, 0, 0.4271], ["Au", "2a", 0, 0, 0], ["Au", "4e", 0, 0, 0.296]], "relaxed_in": "r²SCAN", "starting_structure": "a calculated one from the Alexandria database"}, "values": {"filled_shells": {"Cu 3d": {"electrons_per_atom": 9.8, "centre_eV": -2.69, "lower_mark_eV": -4.5, "upper_mark_eV": -1.7}, "Au 5d": {"electrons_per_atom": 9.8, "centre_eV": -4.65, "lower_mark_eV": -6.4, "upper_mark_eV": -2.3}}, "states_at_the_fermi_level_per_eV_per_atom": 0.28, "mean_states_per_eV_per_atom_in_ranges_from_the_fermi_level": {"−1.5 to 0 eV": 0.33, "−0.3 to 0 eV": 0.29, "0 to 0.3 eV": 0.28, "0 to 1.5 eV": 0.26}, "shares_at_the_fermi_level_percent": {"Cu 3d": 20, "Au 5d": 12, "the rest": 68}, "states_at_the_fermi_level_per_eV_per_atom_of_its_element": {"Cu 3d": 0.1, "Au 5d": 0.076}}, "ground_state": {"method": "r²SCAN", "program": "our DFT code", "energy_above_hull_meV_per_atom": 31, "magnetic_order": "none"}, "notes_on_the_results": {"notes": ["Within 1.5 eV of the Fermi level the density of states, per eV and atom and averaged over about 0.1 eV, is highest (1.06) at the lower end of that range. Within 1.5 eV of the Fermi level it is lowest (0.24) at +1.05 eV.", "The rest of the states lies in shells that aren't named, such as most elements' outer s, or in no orbital, as between the atoms. At the Fermi level it is so large that the named shells are a poor description. Most metals' empty p shells aren't projected on, so their neighbours' counts and shares take in part of that weight.", "The remaining notes are on the crystal's structure and ground state.", "Another structure of this formula, one from Alexandria in space group Immm, lies 26 meV per atom below the crystal."]}, "run_times": {"this_property": ["Our DFT code, r²SCAN single point with density of states (7 atoms, 12×12×12 k-mesh, 22×22×22 k-mesh for the density of states): 36 s on 16 vCPUs (AMD EPYC)."]}}